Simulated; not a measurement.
{"formula": "ThHfCo2H6", "space_group": "R-3m", "property": "plasma frequency and Fermi velocity", "method": {"name": "r²SCAN", "program": "The DFT code and BoltzTraP2 26.3.1", "known_error": "In our tests on 28 metals, its plasma frequencies missed the measured ones by 13% in the median and were mostly too high, most of all in the magnets Fe and FeSn, at 1.7 and 2.6 times the measured."}, "notes": ["BoltzTraP2 interpolated the bands from 264 irreducible k-points. The sums over the Fermi surface are at 300 K, without spin–orbit coupling. The plasma frequency is Drude's, unscreened. All electrons are taken to have one mean free path λ, which isn't calculated. Correlations that make electrons heavier are left out.", "These are the figures of the magnetic order that is given, and can change much with that order.", "The remaining notes are on the crystal's structure and ground state.", "r²SCAN can give a metal moments that are too large, or that the real one lacks, and can choose the wrong order."], "structure": {"cell": {"a": 4.452, "c": 16.109}, "sites": [["Th", "3a", 0, 0, 0], ["Hf", "3b", 0, 0, 0.5], ["Co", "6c", 0, 0, 0.211], ["H", "18h", 0.1612, 0.8388, 0.3981]], "relaxed_in": "r²SCAN", "starting_structure": "a calculated one from the Alexandria database"}, "values": {"plasma_frequency_eV": 2.31, "rms_fermi_velocity_1e5_m_per_s": 5.36, "resistivity_times_mean_free_path_1e-16_ohm_m2": 50.6, "lowest_plasma_frequency_eV": 2.09, "highest_plasma_frequency_eV": 2.42, "resistivity_times_mean_free_path_along_best_axis_1e-16_ohm_m2": 46.6, "resistivity_times_mean_free_path_along_worst_axis_1e-16_ohm_m2": 61.1, "spin_polarisation_of_current_percent": 100}, "ground_state": {"method": "r²SCAN", "program": "dft", "energy_above_hull_meV_per_atom": 0, "magnetic_order": "ferromagnetic"}, "notes_on_the_results": {"notes": ["The plasma frequency is 2.42 eV in the ab plane and 2.09 along c, with a root mean square of 2.31.", "The resistivity times λ is 46.6 × 10⁻¹⁶ Ω m² in the ab plane and 61.1 along c, with a harmonic mean of 50.6.", "The mean plasma frequency is 2.31 eV for the majority spin and 0.00 eV for the minority spin, which add in squares. In these sums the two spins have 0.07 and 0.00 states per eV and atom. With one relaxation time, the current's spin polarisation is 100%, in favour of the majority spin."]}, "run_times": {"this_property": ["r²SCAN single point with band energies, 3 runs (10 atoms, 1,323 k-points, spin-polarised): from 7 s (bands at 101 k-points) to 10 s (bands at 320 k-points) on 16 vCPUs (AMD EPYC), summing to 25 s.", "BoltzTraP2, band interpolation and Boltzmann transport, 2 runs (10 atoms, 6 bands): 4 s (101 irreducible k-points) and 4 s (264 irreducible k-points) on 4 vCPUs (AMD EPYC).", "Together these used 7.2 vCPU-minutes."]}}